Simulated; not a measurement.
{"formula": "CaAl2Si2O7(OH)2·H2O", "space_group": "Cmcm", "property": "a first look at the mean thermal expansion and, from orthorhombic up, each axis's", "method": {"name": "quasi-harmonic phonons in a learned potential, starting from the crystal as relaxed in r²SCAN", "program": "the learned potential PET-MAD", "settings": {"potential": "PET-MAD"}, "in_general": "The potential, not DFT, relaxes the crystal, whose phonons are calculated with it pulled and pushed. Grüneisen's relation gives the expansion, at the volume of 0 K. A potential's phonons can change erratically with strain. Which axis expands most is often wrong. The potential gives the forces and stresses. Our own scripts relax the crystal and take its compliance and force constants by finite differences, phonopy interpolates those, and the scripts sum over the modes."}, "values": {"mean_linear_thermal_expansion_at_300_K_by_a_learned_potential_in_10⁻⁶/K": null, "mean_linear_thermal_expansion_from_300_to_1000_K_by_a_learned_potential_in_10⁻⁶/K": null, "mean_Grüneisen_parameter_at_300_K_by_a_learned_potential": null, "thermal_pressure_coefficient_at_300_K_by_a_learned_potential_in_MPa/K": null, "Reuss_bulk_modulus_at_300_K_by_a_learned_potential_in_GPa": null, "heat_capacity_at_constant_pressure_at_300_K_by_a_learned_potential_in_J/(K·mol_of_atoms)": null, "thermal_expansion_along_a_at_300_K_by_a_learned_potential_in_10⁻⁶/K": null, "thermal_expansion_along_b_at_300_K_by_a_learned_potential_in_10⁻⁶/K": null, "thermal_expansion_along_c_at_300_K_by_a_learned_potential_in_10⁻⁶/K": null}, "structure": {"cell": {"a": 5.823, "b": 8.824, "c": 13.136}, "sites": [["Ca", "4c", 0, 0.1656, 0.25], ["Al", "8d", 0.25, 0.25, 0], ["H", "8f", 0, 0.0348, 0.5644], ["H", "8f", 0, 0.1645, 0.6882], ["Si", "8f", 0, 0.4826, 0.6327], ["O", "4c", 0, 0.4502, 0.25], ["O", "4c", 0, 0.8962, 0.25], ["O", "8f", 0, 0.1427, 0.552], ["O", "8f", 0, 0.3602, 0.0652], ["O", "16h", 0.2293, 0.3819, 0.6153]], "relaxed_in": "r²SCAN", "starting_structure": "a measured one from the Crystallography Open Database"}, "notes_on_the_results": {"notes": ["Thermal expansion, quasi-harmonic to first order, in the learned potential PET-MAD, which learned r²SCAN: not settled, since on a structure that the potential relaxed and DFT didn't, the crystal's phonons, averaged over its pulls and pushes, have an imaginary mode of 60i cm⁻¹ at q = (1/4, 1, 1/8), which has 54% of its kinetic energy on O. It may be unstable, or turn so under a slight strain, but a potential can also invent such a mode. Here q is in the reciprocal axes of the conventional cell."]}, "run_times": {"this_calculation": ["The learned potential PET-MAD, relaxation (38 atoms): 20 s on 4 vCPUs (Intel Xeon).", "The learned potential PET-MAD, relaxation, and quasi-harmonic phonons in supercells (38-atom unit cell): 6.6 min on 16 vCPUs (Intel Xeon).", "Together these used 1.8 vCPU-hours."]}}